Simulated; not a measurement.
{"material": "amorphous SiO₂/largely crystalline HfO₂ with an oxide layer of 75% Dy and 25% Y", "family": "dipole layers between amorphous silica and largely crystalline hafnia", "design": {"dopant": "Y", "codopant": "Dy", "share": 75}, "added_cations_1e14_per_cm2": {"Dy": 5.44, "Y": 1.81}, "method": "Learned potentials made this structure. NEP89 quenched the two films, and PET-MAD relaxed them, and then, with every mass set to 25 u, melted the middle of the stack at 5000 K, held it at 3200 K for 4.5 ps, cooled it to 1400 K in 9 ps and then to 100 K, and relaxed it. r²SCAN in our DFT code at 500 eV (PAW, Γ point, dipole correction) then relaxed it for up to 12 steps, towards 0.12 eV/Å. Atoms tagged 0 stayed where the potentials put them, and those tagged 2 moved as one body. The undoped stacks' and crystalline oxides' values were calculated beforehand in our DFT code, with the same PAW files. A threshold shift is the vacuum step of a blank, which is the same stack with a layer of HfO₂, less this stack's. The learned potential is poor for open 4f shells, so it melted Y in place of Dy, and only the DFT relaxation tells the two apart. There Dy is trivalent, with its 4f electrons held in the core, so their levels are left out of the gap.", "check_against_measurements": "This method missed its check: for six elements, differences between mean shifts were 0.32 V off, where 0.25 was allowed and predicting no change gives 0.44. That supports a large change's direction, and not its size. The other quantities are unchecked. Measured with Dy alone, in other stacks: about −0.25 V from a 1 nm cap, of which an unknown share reached the interface (Van Elshocht et al., Journal of Vacuum Science and Technology B 27, 209, 2009). Measured with Y alone, in other stacks: −0.14 V for 0.1 nm of its oxide, and −0.22 V for 0.7 nm (Zheng et al., IEEE Transactions on Electron Devices, 2022).", "limits": "There is no silicon channel, gate metal or fixed charge, and the layer was put at the interface by hand. The potentials have no explicit long-range electrostatics. PET-MAD's energies favour large dipoles more than r²SCAN's do, so it probably exaggerates differences between layers. The slab's free faces can set its gap. The melt's height is fixed by an assumed volume for each oxide, which the added thickness mostly repeats.", "note": "This is one small glass. Its step scatters from glass to glass by 0.6 to 1.2 V, depending on the layer, so only the mean of many is a prediction. A state's shares are as our DFT code divides it among the atoms, and another division would give other shares.", "caution": "Some of these results are doubtful; see the notes after them.", "zero_of_the_shifts": "The blank only adds HfO₂ to HfO₂, which should shift nothing, yet its vacuum step lies 0.26 ± 0.05 V from that of the stack with no layer, for an unknown cause. So the zero of these shifts is unsure by about that much, and those from the blank were mostly more negative than the measured ones.", "threshold_shift_of_all_cells_V": {"mean": -0.321, "standard_error": 0.068, "cells": 128, "mean_from_the_stack_with_no_layer": -0.056}, "r2SCAN": {"vacuum_step_hafnia_less_silica_eV": -0.707, "slab_gap_eV": 4.338, "highest_filled_state_shares": {"O": 0.95, "Si": 0.0, "Hf": 0.05, "Dy": 0.0, "Y": 0.0}, "lowest_empty_state_shares": {"O": 0.48, "Si": 0.0, "Hf": 0.46, "Dy": 0.05, "Y": 0.01}, "threshold_shift_V": -0.953, "largest_force_left_eV_per_angstrom": 0.205, "dopants": {"Dy": {"effective_coordination_number": 5.24, "oxygen_bond_angstrom": 2.284, "share_of_its_oxygens_on_Si": 0.32, "share_of_its_oxygens_on_Hf": 0.74}, "Y": {"effective_coordination_number": 4.96, "oxygen_bond_angstrom": 2.272, "share_of_its_oxygens_on_Si": 0.64, "share_of_its_oxygens_on_Hf": 0.64}}, "Si_O_Si_bridges": 41, "oxygens_on_one_Si": 14, "O_O_bonds": 0}, "structure_from_the_learned_potentials": {"cell_angstrom": [10.5, 10.5, 29.0], "elements": "O O O O O O Si O O O O Si O Si O O O O O O Si Si O O O Si O O Si Si O O Si O O O Si Si O O O Si O Si O Si O O O O O Si Si Si O O Si Si O Si O Si O Si O O O Si O O O Si O Hf Hf O O Hf O Hf Hf O O Hf O O Hf O O O O O Hf Hf Hf O O O O O O Hf O Hf O O O Hf O Hf O Hf Hf Hf O O Hf O O O O O O Hf O O O O O O O O Hf O O O Hf Hf O O Hf Hf O O O O O O Dy Y Dy O O O O O O Dy Dy O O Dy Y Dy", "tags": "01110010100100101010101110010100001011001011010001100111001001001101110112221122112222222111111122212222122211122111112121111222112112212122211111111111111111111111", "positions_angstrom": [[5.513, 0.102, 5.475], [9.734, 0.98, 10.024], [1.722, 6.507, 14.046], [8.77, 8.837, 10.669], [1.048, 9.253, 6.239], [4.401, 6.578, 8.363], [4.331, 3.357, 9.574], [0.268, 1.223, 5.434], [5.698, 7.529, 15.408], [9.171, 1.807, 7.42], [7.974, 6.078, 5.306], [5.56, 4.388, 12.111], [6.774, 4.021, 6.284], [9.333, 6.546, 8.048], [1.867, 1.232, 14.779], [2.059, 8.61, 8.552], [1.415, 4.961, 10.684], [5.366, 3.629, 8.366], [9.529, 6.614, 9.662], [2.837, 3.448, 8.926], [2.229, 8.929, 10.096], [8.251, 4.642, 6.084], [4.66, 4.493, 10.728], [9.699, 6.991, 12.376], [6.664, 3.241, 12.178], [6.03, 10.327, 8.489], [4.247, 4.987, 6.321], [6.53, 10.351, 10.042], [10.263, 1.562, 8.573], [2.961, 0.247, 14.156], [8.074, 7.434, 7.493], [4.642, 2.486, 6.067], [9.298, 1.867, 5.8], [9.106, 3.44, 5.362], [6.678, 0.901, 15.729], [2.879, 0.58, 5.974], [7.477, 9.665, 11.213], [4.931, 7.769, 9.291], [4.71, 0.629, 7.948], [7.489, 8.835, 5.379], [4.433, 4.101, 13.25], [4.408, 0.924, 6.358], [3.765, 8.388, 10.275], [3.008, 1.271, 11.16], [7.22, 0.104, 7.436], [4.256, 4.318, 16.712], [5.75, 8.758, 8.252], [9.016, 5.047, 7.474], [2.831, 7.26, 6.418], [1.935, 2.518, 11.202], [0.941, 8.251, 10.869], [1.318, 0.357, 6.354], [1.547, 7.996, 7.145], [1.532, 3.567, 9.926], [5.949, 7.156, 10.369], [6.529, 5.776, 12.377], [7.268, 7.373, 6.059], [4.265, 6.544, 6.741], [6.635, 8.677, 12.247], [5.257, 3.793, 6.753], [1.049, 0.831, 7.891], [5.827, 7.264, 11.987], [5.643, 7.14, 6.099], [7.098, 10.354, 5.824], [4.317, 1.917, 10.396], [2.323, 0.007, 10.431], [0.276, 7.023, 7.427], [9.518, 1.176, 11.673], [4.383, 7.112, 12.691], [0.288, 3.046, 9.062], [8.124, 0.929, 5.162], [9.872, 7.64, 10.898], [9.212, 1.298, 18.146], [0.444, 1.904, 23.407], [0.445, 7.159, 23.406], [5.697, 3.057, 23.829], [2.378, 9.213, 14.182], [8.45, 0.417, 16.398], [9.198, 8.309, 23.83], [9.196, 9.744, 22.302], [0.324, 0.256, 19.497], [9.128, 10.001, 20.222], [2.19, 8.307, 23.832], [7.444, 7.16, 23.41], [7.444, 0.655, 21.821], [3.944, 0.655, 21.819], [2.195, 4.493, 22.309], [5.695, 8.308, 23.838], [9.195, 5.866, 23.779], [7.645, 9.356, 17.87], [6.334, 1.353, 18.37], [2.452, 7.083, 19.468], [7.612, 4.992, 16.166], [0.872, 5.179, 15.685], [7.291, 0.136, 19.532], [9.634, 7.132, 19.26], [7.448, 3.381, 22.014], [3.945, 5.906, 21.824], [0.448, 5.898, 21.826], [7.228, 3.81, 14.637], [0.446, 3.372, 22.017], [3.944, 7.157, 23.41], [5.692, 0.617, 23.776], [2.194, 9.742, 22.3], [0.986, 2.166, 19.215], [0.445, 8.622, 22.007], [2.198, 5.865, 23.78], [5.696, 4.498, 22.305], [9.275, 5.455, 15.006], [6.147, 7.916, 17.219], [0.436, 7.187, 16.194], [5.694, 9.745, 22.306], [9.198, 4.495, 22.308], [10.102, 3.258, 18.121], [9.203, 1.506, 15.018], [0.341, 9.505, 17.99], [4.936, 0.909, 16.959], [5.698, 9.701, 20.176], [2.193, 3.054, 23.837], [0.147, 0.539, 12.661], [3.945, 3.38, 22.02], [9.513, 4.503, 20.064], [2.27, 4.534, 20.252], [4.0, 5.662, 19.654], [3.546, 0.893, 18.384], [9.194, 0.614, 23.774], [3.946, 8.628, 22.021], [0.444, 0.648, 21.822], [7.856, 6.737, 17.358], [4.586, 2.842, 16.08], [7.444, 5.907, 21.826], [4.76, 9.379, 17.289], [9.63, 8.077, 17.419], [9.195, 3.056, 23.834], [5.693, 5.866, 23.778], [9.209, 9.164, 15.648], [7.445, 1.911, 23.403], [0.709, 5.997, 19.691], [7.444, 8.629, 22.019], [2.193, 0.612, 23.773], [3.944, 1.907, 23.405], [0.276, 2.125, 14.106], [2.06, 10.026, 20.22], [5.132, 7.14, 18.8], [5.726, 4.754, 20.208], [9.51, 2.714, 12.29], [0.638, 5.072, 17.897], [3.807, 4.089, 18.288], [2.412, 5.004, 12.581], [5.783, 2.249, 14.139], [7.728, 5.603, 19.474], [0.272, 3.255, 16.226], [3.066, 5.195, 15.958], [3.439, 0.835, 12.659], [0.912, 4.052, 13.841], [5.65, 5.168, 16.742], [4.345, 0.409, 14.954], [3.741, 9.107, 19.241], [8.557, 4.592, 13.014], [8.225, 4.047, 17.758], [8.07, 0.448, 12.012], [3.092, 2.359, 19.779], [3.686, 7.437, 14.704], [0.234, 8.19, 14.16]]}, "structure_after_r2SCAN": {"cell_angstrom": [10.5, 10.5, 29.0], "elements": "O O O O O O Si O O O O Si O Si O O O O O O Si Si O O O Si O O Si Si O O Si O O O Si Si O O O Si O Si O Si O O O O O Si Si Si O O Si Si O Si O Si O Si O O O Si O O O Si O Hf Hf O O Hf O Hf Hf O O Hf O O Hf O O O O O Hf Hf Hf O O O O O O Hf O Hf O O O Hf O Hf O Hf Hf Hf O O Hf O O O O O O Hf O O O O O O O O Hf O O O Hf Hf O O Hf Hf O O O O O O Dy Y Dy O O O O O O Dy Dy O O Dy Y Dy", "tags": "01110010100100101010101110010100001011001011010001100111001001001101110112221122112222222111111122212222122211122111112121111222112112212122211111111111111111111111", "positions_angstrom": [[5.513, 0.102, 5.475], [9.79, 0.931, 10.005], [2.08, 6.479, 13.77], [8.842, 8.892, 10.626], [1.048, 9.253, 6.239], [4.401, 6.578, 8.363], [4.332, 3.389, 9.549], [0.268, 1.223, 5.434], [6.137, 7.411, 14.949], [9.171, 1.807, 7.42], [7.974, 6.078, 5.306], [5.864, 4.396, 11.861], [6.774, 4.021, 6.284], [9.333, 6.546, 8.048], [2.03, 0.999, 14.692], [2.059, 8.61, 8.552], [1.457, 4.941, 10.69], [5.366, 3.629, 8.366], [9.538, 6.626, 9.653], [2.837, 3.448, 8.926], [2.28, 8.926, 10.081], [8.251, 4.642, 6.084], [4.721, 4.572, 10.639], [9.774, 6.988, 12.298], [7.012, 3.315, 11.654], [6.03, 10.327, 8.489], [4.247, 4.987, 6.321], [6.564, 10.376, 10.03], [10.263, 1.562, 8.573], [3.176, 0.166, 13.965], [8.074, 7.434, 7.493], [4.642, 2.486, 6.067], [9.298, 1.867, 5.8], [9.106, 3.44, 5.362], [7.064, 0.624, 15.049], [2.879, 0.58, 5.974], [7.547, 9.711, 11.179], [4.96, 7.758, 9.285], [4.71, 0.629, 7.948], [7.489, 8.835, 5.379], [4.857, 3.947, 13.038], [4.408, 0.924, 6.358], [3.793, 8.341, 10.284], [3.06, 1.27, 11.043], [7.22, 0.104, 7.436], [4.826, 4.252, 16.288], [5.75, 8.758, 8.252], [9.016, 5.047, 7.474], [2.831, 7.26, 6.418], [1.941, 2.447, 11.105], [0.99, 8.283, 10.88], [1.318, 0.357, 6.354], [1.547, 7.996, 7.145], [1.524, 3.556, 9.919], [6.064, 7.186, 10.282], [6.799, 5.785, 12.167], [7.268, 7.373, 6.059], [4.265, 6.544, 6.741], [6.724, 8.696, 12.186], [5.257, 3.793, 6.753], [1.049, 0.831, 7.891], [6.017, 7.239, 11.908], [5.643, 7.14, 6.099], [7.098, 10.354, 5.824], [4.378, 1.957, 10.344], [2.405, 0.006, 10.304], [0.276, 7.023, 7.427], [9.657, 1.12, 11.662], [4.573, 6.947, 12.556], [0.269, 3.059, 9.048], [8.124, 0.929, 5.162], [9.918, 7.676, 10.853], [9.796, 1.22, 17.901], [1.094, 1.88, 22.932], [1.095, 7.135, 22.93], [6.347, 3.033, 23.353], [2.709, 9.108, 13.912], [8.731, 0.455, 16.064], [9.848, 8.284, 23.355], [9.845, 9.72, 21.826], [0.974, 0.186, 19.039], [9.78, 9.856, 19.753], [2.84, 8.282, 23.356], [8.094, 7.136, 22.935], [8.094, 0.631, 21.345], [4.594, 0.63, 21.343], [2.845, 4.469, 21.833], [6.345, 8.284, 23.362], [9.845, 5.842, 23.304], [8.222, 9.189, 17.509], [7.205, 1.097, 17.546], [3.094, 7.044, 18.97], [8.166, 4.809, 15.789], [1.33, 5.145, 15.339], [8.014, 0.107, 19.086], [10.197, 7.059, 18.835], [8.098, 3.357, 21.539], [4.595, 5.882, 21.348], [1.098, 5.873, 21.35], [7.568, 3.822, 14.176], [1.096, 3.348, 21.541], [4.594, 7.133, 22.934], [6.342, 0.593, 23.3], [2.844, 9.718, 21.825], [1.658, 2.096, 18.747], [1.094, 8.597, 21.532], [2.847, 5.84, 23.305], [6.346, 4.473, 21.829], [9.795, 5.177, 14.6], [6.709, 7.779, 16.731], [0.768, 7.136, 15.798], [6.344, 9.721, 21.831], [9.848, 4.471, 21.832], [10.673, 3.187, 17.816], [9.45, 1.825, 14.946], [1.05, 9.399, 17.585], [5.468, 0.773, 16.434], [6.376, 9.739, 19.715], [2.843, 3.03, 23.361], [0.233, 0.382, 12.621], [4.595, 3.356, 21.544], [10.14, 4.444, 19.622], [2.883, 4.525, 19.79], [4.638, 5.603, 19.182], [4.362, 0.837, 18.067], [9.844, 0.59, 23.299], [4.596, 8.604, 21.546], [1.094, 0.624, 21.347], [8.432, 6.615, 16.841], [5.173, 2.77, 15.674], [8.094, 5.883, 21.351], [5.275, 9.23, 16.804], [10.128, 8.139, 17.075], [9.845, 3.032, 23.358], [6.343, 5.842, 23.303], [9.703, 9.292, 15.33], [8.095, 1.887, 22.928], [1.349, 6.001, 19.232], [8.094, 8.604, 21.544], [2.843, 0.588, 23.297], [4.594, 1.883, 22.929], [0.62, 2.164, 14.014], [2.72, 9.999, 19.762], [5.794, 7.098, 18.398], [6.35, 4.686, 19.739], [9.79, 2.669, 12.204], [1.211, 5.023, 17.494], [4.388, 3.995, 17.863], [2.885, 5.048, 12.362], [6.287, 2.162, 13.64], [8.342, 5.564, 19.011], [0.833, 3.182, 15.929], [3.641, 5.195, 15.596], [3.527, 0.821, 12.496], [1.601, 3.898, 13.636], [6.212, 5.119, 16.391], [4.609, 0.337, 14.641], [4.434, 9.072, 18.843], [8.882, 4.647, 12.602], [8.772, 3.926, 17.413], [8.123, 0.511, 11.987], [3.711, 2.315, 19.368], [4.018, 7.397, 14.608], [0.596, 8.26, 13.844]]}, "notes_on_the_results": {"known_limit": "Where our DFT code holds a lanthanide's 4f shell in the core, it uses pslibrary's PAW files with an added f projector. That projector was set by agreement with VASP, so a repeat in VASP isn't wholly independent. "}, "run_times": ["melt and quench of 2 cells with the learned potential PET-MAD, 64 runs (164 atoms): 2,912 to 4,964 s each on 4 vCPUs (AMD EPYC, Intel Xeon).", "r²SCAN relaxation in our DFT code, 128 runs (164 atoms): 131 to 1,145 s each on 16 vCPUs (AMD EPYC, Intel Xeon).", "HSE06 single point in our DFT code, 4 runs (164 atoms): 548 to 1,209 s each on 16 vCPUs (AMD EPYC, Intel Xeon)."]}